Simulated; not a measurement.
{"formula": "CaAcMo2O8", "space_group": "I-4", "property": "refractive index and optical absorption", "method": {"name": "r²SCAN+U by independent particles, moved to HSE06's gap, without excitons, local fields, phonons or spin–orbit coupling", "program": "dft", "known_error": "We have no test on magnets, and in our tests on 54 other crystals with direct gaps over 1.2 eV, it missed the refractive index measured below the gap by 3% on average."}, "notes": ["In a magnet one shift for all transitions is crude, and those within an ion's own shell, which colour many such crystals, are missing.", "Spin–orbit coupling, which is left out, may change the gap and this spectrum.", "The onsets share the error of HSE06's gap. In our one test on a magnet of a 4d or 5d metal HSE06's gap was about 2 eV wider than the measured one, and in 44 magnetic insulators of 3d metals it missed by 0.7 eV on average.", "Coordinates of k are in the reciprocal axes of the conventional cell.", "The remaining notes are on the crystal's structure and ground state.", "The gap in r²SCAN+U may be too narrow, but a U on Mo or W can also open a gap in a crystal that is really a metal.", "r²SCAN+U can choose the wrong magnetic order, or give one to a crystal that really has none.", "A U can give moments to a compound with one d electron that really has none, as it does the metal SrVO₃, and VO₂, whose ions really pair."], "caution": "Some of these results are doubtful; see the notes after them.", "structure": {"cell": {"a": 5.406, "c": 11.615}, "sites": [["Ca", "2a", 0, 0, 0], ["Ac", "2c", 0, 0.5, 0.25], ["Mo", "2b", 0, 0, 0.5], ["Mo", "2d", 0, 0.5, 0.75], ["O", "8g", 0.1387, 0.2614, 0.8331], ["O", "8g", 0.1614, 0.7522, 0.4205]], "relaxed_in": "r²SCAN+U (U = 2.7 eV on Mo)", "starting_structure": "a calculated one from the Alexandria database"}, "values": {"refractive_index_at_long_wavelengths": 2.16, "electronic_permittivity": 4.68, "refractive_index_at_589_nm": 2.16, "refractive_index_at_589_nm_by_polarisation": {"across c": 2.2, "along c": 2.09}, "birefringence_at_long_wavelengths": 0.044, "birefringence_at_589_nm": 0.11, "abbe_number": null, "onset_of_direct_absorption_at_1_per_μm_eV": 1.46, "onset_above_band_gap_eV": 0.2, "onset_of_direct_absorption_at_10_per_μm_eV": 4.2, "direct_absorption_at_589_nm_per_μm": 0.96, "efficiency_of_an_ideal_solar_cell_0.5_μm_thick_by_direct_absorption_percent": 12.4}, "ground_state": {"method": "r²SCAN+U", "program": "dft", "energy_above_hull_meV_per_atom": 29, "magnetic_order": "ferromagnetic", "kind_of_order_is_decided_in_this_method": false}, "notes_on_the_results": {"notes": ["Every transition is moved up by 0.34 eV, which makes the least direct gap 1.46 eV, as in HSE06. The band gap in HSE06 is 1.26 eV, and without phonons nothing is absorbed between the two.", "The transition across r²SCAN+U's least direct gap, at the zone-boundary point k = (0.5, 0.5, 0.5), is weak: its Kane energy 2|p|²/m is 0.05 eV, as a mean over polarisations (0.07 across c and 0.00 along c). No transition at that point up to 3.0 eV higher has a mean Kane energy of 1 eV.", "Up to 8 eV, the mean ε₂, smoothed by 0.1 eV, has peaks of 1.2 at 1.6 eV, 0.48 at 3.3 eV and 4.5 at 5.6 eV.", "Light of 589 nm lies above the direct gap, so the index there is the real part of a complex one, which we haven't tested and which can change fast with the wavelength. The mean index rises by 0.0949 from 656 to 486 nm, for an Abbe number of 12.2, which doesn't count, since the crystal absorbs at or near those wavelengths.", "Sunlight (AM1.5G) offers 37.1 mA/cm² above the band gap of 1.26 eV, of which a film 500 nm thick on a mirror, with no reflection at its front, absorbs 14.4 by direct transitions. With only the radiative loss of a perfect absorber with that gap, a film's efficiency would be 12.4%.", "HSE06 can hold up moments and open a false gap in a compound of a 4d or 5d metal that is really a metal, as many ruthenates and molybdates are.", "The remaining notes are on the crystal's structure and ground state.", "The magnetic order is undecided, since the lowest states are too close to rank with confidence.", "The gap depends on the order: in r²SCAN+U and on the same k-points, another state, with opposed spins and no net moment, has a gap that is 0.10 eV wider."]}, "run_times": {"this_property": ["HSE06 single point with band energies, 2 runs (12 atoms, 4×4×4 k-mesh, bands at 1 k-point, spin-polarised): 99 s to 1.9 min each on 16 vCPUs (Intel Xeon).", "PBEsol+U single point, 2 runs (12 atoms, 16 k-points, spin-polarised): 10 to 13 s each on 4 vCPUs (Intel Xeon).", "PBEsol+U search for the lowest filling of the orbitals (12 atoms, 16 k-points, spin-polarised, light settings): 37 s on 4 vCPUs (Intel Xeon).", "r²SCAN+U single point with independent-particle optics, 2 runs (12 atoms, 256 k-points, spin-polarised): 35 s (1 k-point for the optics, 43 empty bands) and 4.5 min (64 empty bands, k·p interpolation between the k-points) on 16 vCPUs (Intel Xeon).", "Together these used 2.4 vCPU-hours."]}}